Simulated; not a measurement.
{"material": "amorphous C₆₉B₁₆Si₁₅ at 2.917 g/cm³", "family": "covalent amorphous films", "design": {"base": "C", "second": "Si", "second_percent": 15, "third": "B", "third_percent": 16, "fourth": null, "fourth_percent": 0, "packing": 100}, "nominal_atomic_percent": {"B": 16.0, "C": 69.0, "Si": 15.0}, "method": "Learned potentials (NEPs) cooled 6 melts of about 100 atoms (starting temperature 4300 to 4600 K) at 9.6 to 620 K/ps, at the design's density. Of several coolings of each, the amorphous one of lowest energy was annealed by the learned potential PET-MAD. The amorphous ones were 3 from NEP89 and 1 from the NEP fitted to PBEsol. r²SCAN+rVV10 then relaxed each glass's atoms at 0 K. Springs hindered gas molecules from forming while it was hot, and where there is Si they also hinder any O from bonding to C or H. The density is an input. So fast a quench leaves far more dangling bonds than a real film has, and the composition may really crystallise or unmix. VASP then calculated the cells in r²SCAN+rVV10 at one k-point, without spin. A cell counts as relaxed if no force is over 0.15 eV/Å. A learned potential proposes how the ions follow a strain or a field, and directions in which it slides are pinned. That can leave one cell's modulus a fifth too high. The moduli are Voigt's averages, an upper bound. Neighbours are counted within 0.4 Å of the sum of their covalent radii but not across four-membered rings, and their means are over the atoms other than hydrogen. The mean bond length averages each kind of bond's median, and leaves out bonds to hydrogen. The formation energy is from the elements' crystals and molecules, whose runs had their own cutoff and k-meshes, with no correction. The electrons' responses are plain r²SCAN's. VASP's spectrum, of independent electrons on a 2×2×2 mesh, serves only to test each cell's gap and ε∞. No index is given.", "check_against_measurements": {"summary": "Against measurements on deposited films, at their measured densities, this method's mean error, and its root-mean-square error in a change, were: Young's modulus 15% high and 31% (9 cases, and 4 with no value); index 31% high and 76% (10 cases, and 7 with no value); dielectric constant κ 4% low and 23% (13 cases, and 1 with no value). Over amorphous materials of all sorts, they were 1% high and 2% for 50 bond lengths, and 1% high and 13% for 53 coordination numbers. The index did no better than predicting no change. No formation energy or thermal conductivity was compared.", "properties": {"Young's modulus": {"bar": "missed, with an error in a change of 31%, against a bar of 22% and 143% for predicting no change", "least_change_taken_as_resolved": "37%"}, "dielectric constant κ": {"bar": "missed, with an error in a change of 23%, against a bar of 15% and 40% for predicting no change", "least_change_taken_as_resolved": "27%"}, "mean bond length": {"bar": "missed, with an error in a change of 2.7% among films, against a bar of 2% and 22% for predicting no change", "least_change_taken_as_resolved": "4%"}, "mean coordination number": {"bar": "missed, with an error in a change of 13% (15% among films), against a bar of 10% and 69% for predicting no change", "least_change_taken_as_resolved": "17%"}}, "failed": {"refractive index": "an error in a change of 76%, against a bar of 3.5% and 18% for predicting no change"}}, "density_g_per_cm3": {"mean": 2.917, "standard_error": 0.0, "cells": 4}, "youngs_modulus_gpa": {"mean": 397.603, "standard_error": 12.47, "cells": 4}, "mean_coordination": {"mean": 3.84, "standard_error": 0.029, "cells": 4}, "mean_bond_length_angstrom": {"mean": 1.675, "standard_error": 0.011, "cells": 4}, "formation_energy_ev_per_atom": {"mean": 0.493, "standard_error": 0.011, "cells": 4}, "pressure_gpa": {"mean": 6.159, "standard_error": 2.613, "cells": 4}, "reuss_lower_bound_on_youngs_modulus_gpa": 386.272, "neighbours": null, "notes_on_the_results": {"why_null": "Values of neighbours that aren't known to be sound are left out.", "remarks": ["2 of the 6 melts ended with crystallites or stacked layers, and are left out.", "Cell 1 gave no response to a field. Its gap in r²SCAN is under 0.25 eV on the spectrum's mesh. Defect levels often inflate such a cell's ε∞, so it has no ε∞ or κ.", "Cell 3 gave no response to a field. Its gap in r²SCAN is under 0.25 eV on the spectrum's mesh. Defect levels often inflate such a cell's ε∞, so it has no ε∞ or κ.", "HSE06's highest filled and lowest empty levels at Γ, which may be a defect's, lie 0.58, 0.56 eV apart in the cells. It puts the six levels on each side of the gap 0.52 eV further apart, on average, than r²SCAN does."]}, "run_times": ["melt and quenches on learned NEPs in LAMMPS, and an anneal on PET-MAD-S 1.6, 6 runs (100 atoms): 3,623 to 7,026 s each on 4 vCPUs (AMD EPYC, Intel Xeon).", "r²SCAN+rVV10 relaxation in VASP, 6 runs (100 atoms): 346 to 787 s each on 16 vCPUs (AMD EPYC, Intel Xeon).", "r²SCAN+rVV10 elastic constants in VASP, 6 runs (100 atoms): 578 to 1,092 s each on 16 vCPUs (AMD EPYC).", "HSE06 levels in VASP, 4 runs (100 atoms): 46 to 84 s each on 16 vCPUs (AMD EPYC, Intel Xeon).", "r²SCAN optical spectrum in VASP, 4 runs (100 atoms): 204 to 243 s each on 16 vCPUs (AMD EPYC)."]}